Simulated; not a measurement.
{"formula": "KMnP", "space_group": "P4/nmm", "property": "effective masses", "method": {"name": "r²SCAN without spin–orbit coupling or phonons, as the bare bands' conductivity masses, averaged over each edge's carriers at 300 K", "program": "The DFT code and BoltzTraP2 26.3.1", "known_error": "We have no test on magnets, whose masses depend strongly on the functional."}, "notes": ["A carrier's mass is the harmonic mean over directions.", "The distance to the next band is the least at one k-point, among the states within 0.1 eV of the edge.", "The moments are held in their order, which a real crystal may have lost at 300 K. Another order, even of nearly the same energy, can halve or double a heavy mass.", "Values are capped at 50 mₑ. A heavier mass is only rough, and the interpolation's noise can make it far too light.", "The remaining notes are on the crystal's structure and ground state.", "r²SCAN can choose the wrong magnetic order, or give one to a crystal that really has none."], "caution": "Some of these results are doubtful; see the notes after them.", "values": {"electron_mass_mₑ": 1.6, "electron_masses_by_direction_mₑ": {"in the ab plane": 1.6, "along c": 1.5}, "electron_density_of_states_mass_mₑ": 3.7, "effective_density_of_conduction_states_at_300_K_per_cm3": 1.8e+20, "distance_to_the_next_conduction_band_of_its_spin_eV": 0.0, "hole_mass_mₑ": 0.85, "hole_masses_by_direction_mₑ": {"in the ab plane": 0.57, "along c": "over 50"}, "hole_density_of_states_mass_mₑ": 3.0, "effective_density_of_valence_states_at_300_K_per_cm3": 1.3e+20, "distance_to_the_next_valence_band_of_its_spin_eV": 0.0}, "structure": {"origin_choice": 2, "cell": {"a": 4.215, "c": 7.688}, "sites": [["K", "2c", 0.25, 0.25, 0.3531], ["Mn", "2a", 0.75, 0.25, 0], ["P", "2c", 0.25, 0.25, 0.8256]], "relaxed_in": "r²SCAN", "starting_structure": "a measured one from the Crystallography Open Database"}, "ground_state": {"method": "r²SCAN", "program": "dft", "energy_above_hull_meV_per_atom": 0, "magnetic_order": "antiferromagnetic"}, "notes_on_the_results": {"notes": ["Two bands of one spin meet at the conduction bottom.", "Holes: 0.57 mₑ in the ab plane and 170 along c, with a harmonic mean of 0.85. Their density-of-states mass, with all bands and valleys, is 3.01 mₑ. Two bands of one spin meet at the edge.", "HSE06 puts a band edge in another valley, so the masses may differ from these.", "The magnetic cell is twice as large as the crystal's primitive cell. That folds the bands, so the next band can be the same one, brought from another wavevector.", "The remaining notes are on the crystal's structure and ground state.", "Without a U, the gap in r²SCAN of a compound with moments on an open d shell can be several times too narrow."]}, "run_times": {"this_property": ["r²SCAN single point with band energies, 7 runs (12 atoms, 243 k-points, spin-polarised): from 7 s (bands at 1 k-point) to 24 s (bands at 320 k-points) on 16 vCPUs (AMD EPYC), summing to 1.9 min.", "BoltzTraP2, band interpolation and Boltzmann transport (12 atoms, 18 bands, 629 irreducible k-points): 17 s on 4 vCPUs (Intel Xeon).", "Together these used 32 vCPU-minutes."]}}